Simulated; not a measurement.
{"formula": "SrZrWO6", "space_group": "P-31c", "property": "lattice thermal conductivity", "of": {"temperature_K": 300}, "method": {"name": "the phonons' Boltzmann equation with three-phonon, four-phonon and isotope scattering, and wave-like tunnelling between branches, on forces from r²SCAN", "program": "The DFT code, phono3py 4.13 and FourPhonon 1.3, with our own scripts for the force constants", "known_error": "In our test of r²SCAN near 300 K on 44 crystals that are bonded in three dimensions, it lay typically 13% above single crystals' measured values and 50% above polycrystals', and one in ten was off by a factor of 2."}, "notes": ["The crystal is taken as perfectly ordered, and any mixing of its elements on one kind of site, as in a solid solution, would usually lower the conductivity, and greatly if their masses differ widely.", "The conductivity is a mean over directions, for the perfect lattice as it is at 0 K, whether or not that survives to this temperature.", "The force constants were fitted to the forces in 78 randomly displaced supercells, with Born charges found by perturbation theory with r²SCAN.", "The strongest bonds set the cubic forces' share, which says little of a loosely held atom.", "The carriers' medians are weighted by the heat that each mode carries, and that of the free path needn't be the product of the other two. These medians follow whichever modes still carry the heat, so more scattering can raise them.", "Branches are counted from the lowest at each wavevector.", "The phonons' mesh has 405 wavevectors, and a listed mode's share of the heat is that of all its equivalent wavevectors together. The modes nearest Γ also stand for the longer waves that the mesh misses, so their shares, and those of the lowest frequencies, depend on the mesh.", "Tunnelling between branches is in the conductivity, and is left out of the shares of the heat and of the medians.", "Wavevectors q are in the reciprocal axes of the conventional cell.", "The values leave out spin–orbit coupling.", "The remaining notes are on the crystal's structure and ground state.", "In a wide-gap oxide of Ti, V, Nb, Ta, Mo or W, the gap in r²SCAN is typically 0 to 15% below the measured edge of absorption, by our tests."], "structure": {"cell": {"a": 5.379, "c": 10.501}, "sites": [["Sr", "2b", 0, 0, 0], ["Zr", "2c", "1/3", "2/3", 0.25], ["W", "2d", "2/3", "1/3", 0.25], ["O", "12i", 0.0231, 0.3895, 0.6465]], "relaxed_in": "r²SCAN", "starting_structure": "a calculated one from the Alexandria database"}, "values": {"conductivity_W_per_m_K": 3.3, "conductivity_by_axis_W_per_m_K": {"a": 3.8, "b": 3.8, "c": 2.3}, "isotopically_pure_conductivity_W_per_m_K": 3.3, "conductivity_in_100_nm_grains_W_per_m_K": 2.6, "conductivity_by_axis_within_one_100_nm_grain_W_per_m_K": {"a": 3.0, "b": 3.0, "c": 1.7}, "frequency_below_which_heat_is_carried_in_100_nm_grains_cm-1": {"50%": 60, "90%": 228}, "percent_of_heat_by_the_lowest_three_branches_in_100_nm_grains": 43, "lattice_thermal_diffusivity_mm2_per_s": 1.5, "isochoric_heat_capacity_MJ_per_m3_K": 2.16, "heat_carriers": {"median_free_path_nm": 18, "median_speed_km_per_s": 2.4, "median_lifetime_ps": 6.9, "percent_of_heat_capacity_that_carries_half_the_heat": 1.3}, "frequency_below_which_heat_is_carried_cm-1": {"50%": 52, "90%": 159}, "percent_of_heat_by_frequency_cm-1": {"0 to 50": 48, "50 to 100": 35, "100 to 150": 6, "150 to 200": 3, "200 to 250": 1, "250 to 300": 3, "over 300": 4}, "percent_of_heat_by_branch": {"1": 20, "2": 19, "3": 8, "4": 12, "5": 5, "6": 4, "7 to 54": 32}, "modes_that_carry_the_most_heat": [{"branch": 4, "at": "q = (1/9, 0, 0)", "equivalent_wavevectors": 6, "frequency_cm-1": 50, "speed_km_per_s": 6.1, "lifetime_ps": 17, "percent_of_heat": 9.5}, {"branch": 1, "at": "q = (1/9, 0, 1/5)", "equivalent_wavevectors": 12, "frequency_cm-1": 25, "speed_km_per_s": 2.6, "lifetime_ps": 30, "percent_of_heat": 5.1}, {"branch": 2, "at": "q = (1/9, 0, 1/5)", "equivalent_wavevectors": 12, "frequency_cm-1": 28, "speed_km_per_s": 3.1, "lifetime_ps": 21, "percent_of_heat": 4.9}, {"branch": 3, "at": "q = (0, 0, 1/5)", "equivalent_wavevectors": 2, "frequency_cm-1": 25, "speed_km_per_s": 3.9, "lifetime_ps": 64, "percent_of_heat": 3.9}, {"branch": 2, "at": "q = (1/9, 0, 0)", "equivalent_wavevectors": 6, "frequency_cm-1": 26, "speed_km_per_s": 3.2, "lifetime_ps": 17, "percent_of_heat": 2.6}, {"branch": 8, "at": "q = (1/9, 1/9, 0)", "equivalent_wavevectors": 6, "frequency_cm-1": 84, "speed_km_per_s": 5.6, "lifetime_ps": 6.9, "percent_of_heat": 2.3}, {"branch": 5, "at": "q = (1/9, 0, 1/5)", "equivalent_wavevectors": 12, "frequency_cm-1": 55, "speed_km_per_s": 3.9, "lifetime_ps": 5.7, "percent_of_heat": 2.1}, {"branch": 1, "at": "q = (1/9, 0, 0)", "equivalent_wavevectors": 6, "frequency_cm-1": 17, "speed_km_per_s": 1.9, "lifetime_ps": 34, "percent_of_heat": 1.9}], "heat_capacity_weighted_anharmonic_linewidth_percent_of_frequency": 3.0, "cubic_forces_at_classical_thermal_displacements_percent_of_harmonic": 15, "four_phonon_percent_of_heat_carrying_phonons_scattering": 8, "tunnelling_percent_of_conductivity": 10}, "ground_state": {"method": "r²SCAN", "program": "dft", "energy_above_hull_meV_per_atom": 105, "magnetic_order": "none"}, "notes_on_the_results": {"notes": ["The conductivity would be 8% higher without four-phonon scattering, and unchanged in the relaxation-time approximation.", "Our own correction for the longest sound waves, which phono3py's mesh samples poorly, gives 12% of the conductivity.", "The grains' walls are taken to scatter every phonon. The conductivity in grains includes 0.34 W/(m K) of tunnelling, which was calculated again with the walls' scattering added to the modes' widths. The values by axis within one grain include tunnelling.", "Tunnelling isn't calculated again for the mean values without four-phonon scattering and with one isotope of each element, but is held at 0.34 W/(m K).", "By the fitted force constants, the lowest optical mode at Γ is 44 cm⁻¹, moving the atoms mostly along c, with 58% of its kinetic energy on W and 40% on Zr; and the lowest mode of the waves that double the cell, at M, is 28 cm⁻¹, with 49% of its kinetic energy on Sr, 20% on Zr, 19% on W and 12% on O. Under 40 cm⁻¹ the fit can be off by tens of cm⁻¹, and can hide a weak instability. A mode can be low because its atoms are heavy, so these shares needn't show which atom is held most loosely. But a separate calculation by frozen waves gave 27 cm⁻¹ for the lowest optical mode at Γ. So at least one of the two calculations is off there, and the conductivity may be too.", "A separate calculation of its harmonic spectrum, by frozen waves, found no imaginary mode at its own wavevectors."]}, "run_times": {"this_property": ["Drawing of randomly displaced supercells: 2 s on 4 vCPUs (AMD EPYC).", "r²SCAN single point, 42 runs: from 13 s (54 atoms, 4 k-points) to 44 s (90 atoms, 2 k-points) on 4 vCPUs, summing to 20 min.", "r²SCAN single point, 40 runs: from 12 s (54 atoms, 2×2×2 k-mesh) to 43 s (90 atoms, 2×2×2 k-mesh) on 16 vCPUs (Intel Xeon), summing to 14 min.", "r²SCAN DFPT permittivity and Born charges with their ground state (18 atoms, 48 k-points, further k-points of its own for the field's response): 18 s on 16 vCPUs (Intel Xeon).", "phono3py and FourPhonon, phonon Boltzmann transport with three-phonon scattering and randomly sampled four-phonon processes, after a fit of force constants to given forces (18 atoms, 405 three-phonon q-points): 4.3 min on 16 vCPUs (AMD EPYC).", "Together these used 6.2 vCPU-hours."]}}